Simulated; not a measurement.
{"formula": "Pd8InP2", "space_group": "C2/m", "property": "Bader charges", "method": {"name": "r²SCAN, with Bader's analysis of the density", "program": "our DFT code", "known_error": "In our tests on over 100 crystals, our DFT code's and VASP's mean charges of an element differed by 0.01 e in the median, and by about 0.3 e at most, in perchlorates, where our DFT code's match a calculation with all the electrons."}, "notes": ["A Bader charge is not an oxidation state: in a salt it's usually smaller, and in an alloy it also counts how the atoms share the space.", "Our own script averages the atoms' charges, and gives any maximum of the density on a bond between two like atoms of a non-metal or metalloid to those atoms.", "Electrons between the atoms, as in an electride, count as an atom's unless the density has a maximum there."], "structure": {"cell": {"a": 7.373, "b": 10.762, "c": 4.384, "beta": 104.31}, "sites": [["Pd", "4g", 0, 0.2509, 0], ["Pd", "4i", 0.3836, 0, 0.1926], ["Pd", "8j", 0.1945, 0.1314, 0.5888], ["In", "2a", 0, 0, 0], ["P", "4h", 0, 0.3228, 0.5]], "relaxed_in": "r²SCAN", "starting_structure": "a calculated one from the Alexandria database"}, "values": {"mean_charges_e": {"Pd": -0.11, "In": 0.77, "P": 0.07}, "mean_basin_volumes_Å3": {"Pd": 16.1, "In": 15.5, "P": 12.0}}, "ground_state": {"method": "r²SCAN", "program": "our DFT code", "energy_above_hull_meV_per_atom": 42, "magnetic_order": "none"}, "run_times": {"this_property": ["Our DFT code, r²SCAN single point with Bader charges (11 atoms, 588 k-points): 29 s on 16 vCPUs (Intel Xeon)."]}}